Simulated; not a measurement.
{"formula": "LaYbS3", "space_group": "Cmcm", "property": "magnetic moments under pressure", "method": {"name": "r²SCAN, from cells of slightly less and more volume with the shape and atoms relaxed, at 0 K", "program": "dft", "known_error": "In our tests of r²SCAN on three strongly magnetic metals, the net moment's fall with pressure was within 12% of the measured one in two of them, but three times too small in YFe₂, and in 29 crystals whose d ln m/d ln V was 1 or more, another meta-GGA found no magnetic order in half, and typically differed by a factor of two in the rest."}, "notes": ["The values leave out spin–orbit coupling.", "The remaining notes are on the crystal's structure and ground state.", "r²SCAN binds trivalent Yb too weakly, by about 0.6 eV for each Yb atom beyond its usual error, and divalent YbCl₂ by 0.4, in our tests against measurement. It also puts Yb's filled 4f levels too high, which narrows the gap of a compound of divalent Yb or closes it.", "r²SCAN can give a metal moments that are too large, or that the real one lacks, and can choose the wrong order."], "caution": "The crystal's structure or ground state is in some doubt; see the notes after the results.", "structure": {"cell": {"a": 3.954, "b": 12.639, "c": 9.584}, "sites": [["La", "4c", 0, 0.2535, 0.25], ["Yb", "4a", 0, 0, 0], ["S", "4c", 0, 0.9164, 0.25], ["S", "8f", 0, 0.3586, 0.5636]], "relaxed_in": "r²SCAN", "starting_structure": "a measured one from the Crystallography Open Database"}, "values": {"log_moment_slope_with_log_volume": -0.41, "hydrostatic_bulk_modulus_GPa": 72.4}, "ground_state": {"method": "r²SCAN", "program": "dft", "energy_above_hull_meV_per_atom": 52, "magnetic_order": "antiferromagnetic"}, "notes_on_the_results": {"notes": ["With 2% less and more volume (steps of 0.02 in ln V), and the shape and atoms relaxed, in the same magnetic order, the pressure changes by +1.51 and −1.39 GPa, which is a bulk modulus of 72.4 GPa. Each 1% of volume changes a by 0.29%, b by 0.48% and c by 0.23%.", "The integral of the spin density's size, which is 0.17 μB per atom, changes by +0.77% when squeezed and by −0.87% when stretched, so d ln m/d ln V is −0.41.", "The remaining notes are on the crystal's structure and ground state.", "With an open 4f shell on Yb, the crystal may really have a gap: in our tests r²SCAN left none in NaYbS₂, to which HSE06 gave 2.2 eV.", "Spin–orbit coupling takes the ground state's density of states at the Fermi level from 0.16 to 0.23 per eV per atom."]}, "run_times": {"this_property": ["r²SCAN relaxation in a fixed cell, 7 runs (20 atoms, 240 k-points, spin-polarised): from 11 min (3 steps) to 28 min (6 steps) on 16 vCPUs (Intel Xeon), summing to 2.1 h."]}}